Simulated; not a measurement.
{"material": "Ti₂Ga on β-Ga₂O₃(100)", "family": "contacts to zinc oxide and gallium oxide", "design": {"semiconductor": "beta-Ga2O3", "face": "(100)", "contact": "Ti2Ga"}, "name": "Ti₂Ga on β-Ga₂O₃(100)", "semiconductor": "beta-Ga2O3", "semiconductor_face": "(100)", "contact": "Ti2Ga", "contact_structure": "relaxed from COD 1522382", "contact_space_group": "P6_3/mmc", "spin": "none, so any magnetic order is left out", "terminating_element": null, "segregated_element": null, "method": "Periodic cells of alternating semiconductor and contact, each with two interfaces and its own orientation of the contact, which takes the strain. The learned potential PET-MAD chose each cell's endings and arrangement. The DFT code then relaxed all but the semiconductor's middle in r²SCAN (PAW, 480 eV). A barrier joins r²SCAN's Fermi level to the bulk's HSE06 band edges through the electrostatic potential in that middle. It and the interface energy are means of the cell's two interfaces. The interface energy is against the bulk semiconductor and the strained contact, whose strain energy is the learned potential's, at the chemical potentials given, which are in the middle of any range that is left free, and against the pure element for any added atoms. That with no reservoir has each cell at the potentials that favour it least, of those that the two crystals allow. A relaxation has settled once its forces are under 0.12 eV/Å and the next step promises under 0.03 eV, or once they are under 0.35 eV/Å and two steps have gained under 0.03 eV.", "check_against_measurements": {"summary": "This method failed its comparison with measurements on such contacts. Against published electron barriers of 28 contacts on ZnO and β-Ga₂O₃, it was 0.57 eV off (root mean square), and 0.28 eV too low on average. The difference between two contacts was 0.75 eV off, which is worse than the 0.25 eV of predicting none, as it makes barriers vary with the metal far more than measured ones do. Compounds and interface energies are unchecked. That comparison came before the search was made to favour stoichiometric faces, and a rerun of most of its cases was still worse than predicting none. The calculated gaps of ZnO and β-Ga₂O₃ are only 2.50 and 4.19 eV, against a measured 3.35 (as quoted in Allen's thesis, University of Canterbury, 2008) and 4.88 (as quoted by Mock et al., Physical Review B 96, 245205, 2017), so hole barriers are probably too low. So these values are this method's, and aren't known to be a real contact's.", "properties": {}}, "notes": ["every interface is clean and at 0 K; the search lets the outer 3 to 4 Å of each crystal mix, which for a reactive metal can take up most or all of the contact, as that may be only 11 Å thick", "the search is short and can miss the lowest arrangement, and the barriers have no image lowering or band bending", "the k-mesh is shifted to leave out the zone's centre, so states at a band's very edge aren't sampled; a negative barrier means that the Fermi level lies in the band, and its size is rough", "in choosing the cells, any more or less O than a stoichiometric face has was priced at whichever end of the semiconductor's range of chemical potentials favours it least"], "caution": "Some of these results are doubtful; see the notes after them.", "electron_barrier_eV": 0.14, "hole_barrier_eV": 4.05, "hse06_band_gap_eV": 4.19, "interface_energy_J_per_m2": -1.24, "interface_energy_with_no_reservoir_J_per_m2": -0.82, "values_are": "means over the cells", "cells_without_a_result": 0, "barrier_standard_error_eV": 0.27, "barrier_standard_error_is": "from the 0.27 eV by which such a contact's cells usually scatter", "chemical_potentials_against_the_elements_eV": {"Ga": -0.69, "O": -3.02, "Ti": -0.35}, "cells": [{"contact_face": "(10-10)", "contact_strains_percent": [6.5, 1.2], "area_angstrom2": 52.9, "formula": "Ga67O84Ti30", "electron_barrier_eV": 0.14, "hole_barrier_eV": 4.05, "interface_energy_J_per_m2": -1.24, "k_mesh": [6, 4, 1], "largest_force_eV_per_angstrom": 0.142, "relaxation_settled": true, "thickest_mixed_layer_angstrom": 2.9, "contact_atoms": 43, "contact_atoms_over_3.6_angstrom_from_the_semiconductors": 18, "structure_from_the_learned_potential": {"lattice_angstrom": [[0.0, 5.808, 0.0], [-9.115, 0.0, 0.0], [1.44, 1.242, 42.279]], "species": ["Ga", "Ga", "Ti", "Ti", "Ga", "Ga", "Ga", "Ga", "Ga", "Ga", "Ti", "Ti", "O", "Ti", "Ti", "O", "O", "Ti", "O", "O", "O", "O", "O", "O", "O", "O", "Ga", "O", "Ga", "Ga", "Ga", "Ga", "Ga", "O", "O", "O", "O", "O", "O", "Ga", "Ga", "Ga", "Ga", "Ga", "Ga", "O", "O", "O", "O", "O", "O", "O", "O", "O", "O", "O", "O", "Ga", "Ga", "Ga", "Ga", "Ga", "Ga", "O", "O", "O", "O", "O", "O", "Ga", "Ga", "Ga", "Ga", "Ga", "Ga", "O", "O", "O", "O", "O", "O", "O", "O", "O", "O", "O", "O", "Ga", "Ga", "Ga", "Ga", "Ga", "Ga", "O", "O", "O", "O", "O", "O", "Ga", "Ga", "Ga", "Ga", "Ga", "Ga", "O", "O", "O", "O", "O", "O", "O", "O", "O", "O", "O", "O", "Ga", "Ga", "Ga", "Ga", "Ga", "Ga", "O", "O", "O", "O", "O", "O", "Ga", "Ga", "Ga", "Ga", "Ga", "Ga", "O", "O", "O", "O", "O", "O", "O", "O", "O", "O", "Ti", "Ga", "Ti", "Ti", "O", "O", "Ga", "Ga", "Ti", "Ti", "Ti", "Ti", "Ga", "Ga", "Ti", "Ti", "Ga", "Ga", "Ti", "Ti", "Ti", "Ti", "Ti", "Ti", "Ti", "Ti", "Ga", "Ga", "Ga", "Ga", "Ti", "Ti", "Ti", "Ti", "Ti", "Ti"], "cartesian_positions_angstrom": [[-0.633, 3.866, -17.559], [-5.372, 4.003, -17.348], [-0.586, 0.937, -17.337], [-4.444, 1.128, -16.907], [-6.962, 0.852, -16.223], [-2.291, 5.349, -15.813], [-2.146, 2.281, -15.792], [-8.604, 2.596, -15.486], [-8.748, 5.12, -15.43], [-4.082, 3.619, -15.29], [-6.487, 3.89, -14.431], [-7.432, 1.05, -13.244], [-6.065, 5.476, -13.234], [-1.543, 1.574, -13.183], [-1.372, 4.436, -13.184], [-6.353, 2.697, -13.015], [-0.098, 0.221, -13.052], [-4.261, 4.792, -12.934], [-2.816, 0.101, -12.918], [-0.177, 2.921, -12.796], [-2.923, 3.186, -12.782], [-7.57, 1.438, -11.144], [-4.594, 4.333, -11.047], [-1.547, 1.643, -11.038], [-1.455, 4.324, -11.03], [-4.577, 1.679, -10.982], [-6.121, 2.847, -10.901], [-7.566, 4.121, -10.915], [-9.084, 2.952, -10.841], [-3.067, 2.905, -10.821], [-7.591, 5.729, -10.023], [-1.504, 0.065, -10.016], [-4.571, 0.122, -9.978], [-3.031, 0.071, -9.014], [-9.104, 0.063, -9.009], [-6.088, 0.043, -8.993], [-6.072, 2.87, -8.951], [-0.007, 2.86, -8.94], [-3.036, 2.945, -8.934], [-7.588, 2.91, -7.884], [-4.569, 2.926, -7.87], [-1.516, 2.927, -7.858], [-9.109, 5.749, -7.04], [-3.037, 5.749, -7.035], [-6.082, 5.741, -7.033], [-7.6, 4.528, -7.036], [-1.514, 4.545, -7.023], [-4.556, 4.541, -7.022], [-4.552, 1.342, -6.908], [-1.523, 1.343, -6.905], [-7.594, 1.338, -6.9], [-3.039, 0.15, -5.073], [0.001, 0.15, -5.074], [-6.076, 0.149, -5.073], [-3.038, 2.77, -4.931], [0.0, 2.77, -4.931], [-6.076, 2.77, -4.931], [-1.519, 1.561, -4.864], [-7.596, 1.561, -4.864], [-4.557, 1.561, -4.864], [-3.038, 4.38, -4.054], [0.0, 4.38, -4.054], [-6.076, 4.38, -4.054], [-1.519, 4.423, -3.02], [-7.596, 4.423, -3.02], [-4.557, 4.423, -3.02], [-1.519, 1.426, -2.931], [-7.596, 1.426, -2.931], [-4.557, 1.426, -2.931], [0.0, 1.469, -1.897], [-6.076, 1.469, -1.897], [-3.038, 1.469, -1.897], [-1.519, 4.288, -1.087], [-7.596, 4.288, -1.087], [-4.557, 4.288, -1.087], [0.0, 3.079, -1.02], [-6.076, 3.079, -1.02], [-3.038, 3.079, -1.02], [0.0, 5.69, -0.913], [-6.076, 5.69, -0.913], [-3.038, 5.69, -0.913], [-1.519, 4.504, 0.913], [-7.596, 4.504, 0.913], [-4.557, 4.504, 0.913], [-1.519, 1.308, 1.02], [-7.596, 1.308, 1.02], [-4.557, 1.308, 1.02], [0.0, 0.099, 1.087], [-6.076, 0.099, 1.087], [-3.038, 0.099, 1.087], [-1.519, 2.918, 1.897], [-7.596, 2.918, 1.897], [-4.557, 2.918, 1.897], [0.0, 2.961, 2.931], [-6.076, 2.961, 2.931], [-3.038, 2.961, 2.931], [0.0, 5.772, 3.02], [-6.076, 5.772, 3.02], [-3.038, 5.772, 3.02], [-7.596, 0.006, 4.054], [-4.557, 0.006, 4.054], [-1.519, 0.006, 4.054], [0.0, 2.826, 4.864], [-6.076, 2.826, 4.864], [-3.038, 2.826, 4.864], [-7.596, 1.616, 4.931], [-4.557, 1.616, 4.931], [-1.519, 1.616, 4.931], [-7.582, 4.235, 5.072], [-4.567, 4.236, 5.08], [-1.522, 4.236, 5.075], [-9.105, 3.054, 6.883], [-3.049, 3.043, 6.903], [-6.075, 3.033, 6.927], [-3.048, 5.64, 7.016], [-9.105, 5.633, 7.02], [-6.078, 5.638, 7.067], [-7.59, 4.433, 7.036], [-1.527, 4.442, 7.046], [-4.557, 4.432, 7.056], [-9.092, 1.463, 7.8], [-3.061, 1.452, 7.84], [-6.072, 1.454, 7.896], [-1.501, 1.504, 8.834], [-7.619, 1.509, 8.932], [-4.551, 1.456, 8.954], [-1.522, 4.318, 9.02], [-7.614, 4.305, 9.029], [-4.539, 4.302, 9.05], [-6.078, 4.291, 10.008], [-0.014, 4.454, 10.021], [-3.025, 4.298, 10.095], [-1.558, 1.418, 10.694], [-7.66, 1.507, 10.834], [-4.438, 1.389, 10.871], [-6.168, 0.107, 10.965], [-2.962, 0.119, 10.979], [-0.044, 0.253, 10.994], [-6.072, 2.703, 11.022], [-2.957, 2.686, 11.022], [-0.048, 2.878, 11.15], [-4.746, 4.399, 12.736], [-7.357, 4.217, 12.912], [-4.742, 1.296, 12.86], [-7.402, 1.459, 13.015], [-6.267, 5.686, 12.954], [-0.085, 3.551, 13.072], [-5.792, 2.832, 13.155], [-3.818, 4.956, 14.362], [-1.948, 5.307, 14.695], [-5.736, 5.413, 14.847], [-8.036, 1.994, 14.924], [-3.678, 2.454, 15.013], [-1.286, 3.68, 15.688], [-1.438, 0.753, 16.015], [-5.878, 3.705, 16.076], [-5.781, 0.883, 16.289], [-8.199, 5.167, 17.086], [-3.663, 5.081, 17.343], [-8.18, 2.304, 17.327], [-3.576, 2.205, 17.485], [-5.924, 2.27, 18.654], [-1.292, 2.226, 18.567], [-5.99, 5.115, 18.576], [-1.309, 5.1, 18.456], [-8.189, 0.808, 19.809], [-3.67, 0.734, 19.885], [-8.212, 3.652, 19.867], [-3.636, 3.703, 19.91], [-5.86, 2.251, 21.236], [-1.432, 2.225, 21.121], [-5.883, 5.143, 21.169], [-1.405, 5.155, 21.061], [-8.214, 2.221, 22.33], [-3.639, 2.252, 22.654], [-8.212, 5.133, 22.266], [-3.626, 5.122, 22.45], [-1.339, 0.797, 23.621], [-5.983, 0.777, 23.687], [-1.312, 3.688, 23.584], [-5.99, 3.672, 23.783]]}, "structure_relaxed_in_r2scan": {"lattice_angstrom": [[0.0, 5.808, 0.0], [-9.115, 0.0, 0.0], [1.208, 0.178, 42.029]], "species": ["Ga", "Ga", "Ti", "Ti", "Ga", "Ga", "Ga", "Ga", "Ga", "Ga", "Ti", "Ti", "O", "Ti", "Ti", "O", "O", "Ti", "O", "O", "O", "O", "O", "O", "O", "O", "Ga", "O", "Ga", "Ga", "Ga", "Ga", "Ga", "O", "O", "O", "O", "O", "O", "Ga", "Ga", "Ga", "Ga", "Ga", "Ga", "O", "O", "O", "O", "O", "O", "O", "O", "O", "O", "O", "O", "Ga", "Ga", "Ga", "Ga", "Ga", "Ga", "O", "O", "O", "O", "O", "O", "Ga", "Ga", "Ga", "Ga", "Ga", "Ga", "O", "O", "O", "O", "O", "O", "O", "O", "O", "O", "O", "O", "Ga", "Ga", "Ga", "Ga", "Ga", "Ga", "O", "O", "O", "O", "O", "O", "Ga", "Ga", "Ga", "Ga", "Ga", "Ga", "O", "O", "O", "O", "O", "O", "O", "O", "O", "O", "O", "O", "Ga", "Ga", "Ga", "Ga", "Ga", "Ga", "O", "O", "O", "O", "O", "O", "Ga", "Ga", "Ga", "Ga", "Ga", "Ga", "O", "O", "O", "O", "O", "O", "O", "O", "O", "O", "Ti", "Ga", "Ti", "Ti", "O", "O", "Ga", "Ga", "Ti", "Ti", "Ti", "Ti", "Ga", "Ga", "Ti", "Ti", "Ga", "Ga", "Ti", "Ti", "Ti", "Ti", "Ti", "Ti", "Ti", "Ti", "Ga", "Ga", "Ga", "Ga", "Ti", "Ti", "Ti", "Ti", "Ti", "Ti"], "cartesian_positions_angstrom": [[-0.579, 4.235, -17.434], [-5.29, 4.497, -17.291], [-0.447, 1.283, -17.284], [-4.352, 1.607, -16.814], [-6.827, 1.38, -16.149], [-2.108, 5.817, -15.668], [-2.067, 2.646, -15.712], [-8.645, 2.866, -15.347], [-8.341, 5.329, -15.58], [-3.926, 4.121, -15.326], [-6.381, 3.86, -14.351], [-7.447, 1.024, -13.261], [-6.057, 5.475, -13.166], [-1.542, 1.572, -13.261], [-1.441, 4.481, -13.24], [-6.318, 2.679, -12.935], [-0.085, 0.244, -12.979], [-4.251, 4.855, -12.817], [-2.815, 0.143, -12.738], [-0.195, 2.962, -12.79], [-2.966, 3.21, -12.717], [-7.567, 1.452, -11.098], [-4.597, 4.318, -10.946], [-1.521, 1.664, -10.984], [-1.46, 4.32, -10.968], [-4.574, 1.672, -10.896], [-6.124, 2.835, -10.899], [-7.562, 4.119, -10.848], [-9.097, 2.967, -10.866], [-3.043, 2.894, -10.81], [-7.6, 5.744, -10.01], [-1.505, 0.078, -10.019], [-4.575, 0.114, -9.918], [-3.019, 0.076, -8.966], [-9.111, 0.062, -8.97], [-6.104, 0.042, -8.941], [-6.076, 2.874, -8.908], [-0.002, 2.868, -8.91], [-3.031, 2.947, -8.892], [-7.593, 2.916, -7.875], [-4.567, 2.929, -7.863], [-1.507, 2.932, -7.854], [-9.111, 5.743, -7.037], [-3.033, 5.742, -7.028], [-6.087, 5.734, -7.019], [-7.603, 4.518, -6.968], [-1.515, 4.534, -6.962], [-4.557, 4.535, -6.974], [-4.554, 1.342, -6.875], [-1.521, 1.344, -6.87], [-7.599, 1.338, -6.864], [-3.038, 0.16, -5.037], [0.0, 0.16, -5.036], [-6.076, 0.16, -5.036], [-3.038, 2.77, -4.931], [0.0, 2.77, -4.931], [-6.076, 2.77, -4.931], [-1.519, 1.561, -4.864], [-7.596, 1.561, -4.864], [-4.557, 1.561, -4.864], [-3.038, 4.38, -4.054], [0.0, 4.38, -4.054], [-6.076, 4.38, -4.054], [-1.519, 4.423, -3.02], [-7.596, 4.423, -3.02], [-4.557, 4.423, -3.02], [-1.519, 1.426, -2.931], [-7.596, 1.426, -2.931], [-4.557, 1.426, -2.931], [0.0, 1.469, -1.897], [-6.076, 1.469, -1.897], [-3.038, 1.469, -1.897], [-1.519, 4.288, -1.087], [-7.596, 4.288, -1.087], [-4.557, 4.288, -1.087], [0.0, 3.079, -1.02], [-6.076, 3.079, -1.02], [-3.038, 3.079, -1.02], [0.0, 5.69, -0.913], [-6.076, 5.69, -0.913], [-3.038, 5.69, -0.913], [-1.519, 4.504, 0.913], [-7.596, 4.504, 0.913], [-4.557, 4.504, 0.913], [-1.519, 1.308, 1.02], [-7.596, 1.308, 1.02], [-4.557, 1.308, 1.02], [0.0, 0.099, 1.087], [-6.076, 0.099, 1.087], [-3.038, 0.099, 1.087], [-1.519, 2.918, 1.897], [-7.596, 2.918, 1.897], [-4.557, 2.918, 1.897], [0.0, 2.961, 2.931], [-6.076, 2.961, 2.931], [-3.038, 2.961, 2.931], [0.0, 5.772, 3.02], [-6.076, 5.772, 3.02], [-3.038, 5.772, 3.02], [-7.596, 0.006, 4.054], [-4.557, 0.006, 4.054], [-1.519, 0.006, 4.054], [0.0, 2.826, 4.864], [-6.076, 2.826, 4.864], [-3.038, 2.826, 4.864], [-7.596, 1.616, 4.931], [-4.557, 1.616, 4.931], [-1.519, 1.616, 4.931], [-7.586, 4.224, 5.032], [-4.572, 4.225, 5.036], [-1.524, 4.223, 5.034], [-9.102, 3.046, 6.855], [-3.05, 3.043, 6.86], [-6.077, 3.03, 6.89], [-3.051, 5.64, 6.941], [-9.105, 5.631, 6.946], [-6.081, 5.642, 6.994], [-7.591, 4.43, 7.039], [-1.529, 4.444, 7.037], [-4.561, 4.434, 7.053], [-9.09, 1.443, 7.785], [-3.069, 1.443, 7.807], [-6.076, 1.442, 7.883], [-1.512, 1.493, 8.77], [-7.618, 1.485, 8.893], [-4.548, 1.456, 8.894], [-1.538, 4.315, 8.964], [-7.612, 4.313, 8.993], [-4.56, 4.299, 8.999], [-6.085, 4.296, 10.026], [-0.027, 4.39, 10.002], [-3.044, 4.311, 10.064], [-1.556, 1.42, 10.644], [-7.639, 1.4, 10.828], [-4.472, 1.41, 10.857], [-6.097, 0.103, 10.948], [-2.978, 0.146, 10.893], [-0.076, 0.21, 10.88], [-6.073, 2.69, 10.958], [-2.971, 2.685, 10.931], [-0.091, 2.808, 11.052], [-4.694, 4.35, 12.734], [-7.458, 4.279, 12.664], [-4.784, 1.372, 12.798], [-7.467, 1.427, 12.804], [-6.156, 5.675, 13.089], [0.019, 3.349, 13.047], [-6.035, 2.954, 13.138], [-3.899, 4.368, 14.475], [-2.028, 4.658, 14.634], [-6.026, 4.504, 14.723], [-8.076, 1.537, 14.733], [-3.93, 1.684, 14.564], [-1.469, 3.012, 15.623], [-1.551, 0.128, 15.939], [-6.076, 3.0, 16.024], [-6.049, 0.117, 16.084], [-8.364, 4.448, 17.031], [-3.841, 4.486, 17.218], [-8.338, 1.55, 17.193], [-3.748, 1.684, 17.087], [-6.035, 1.55, 18.476], [-1.519, 1.57, 18.393], [-6.142, 4.43, 18.434], [-1.487, 4.416, 18.309], [-8.364, 0.139, 19.647], [-3.794, 0.125, 19.714], [-8.356, 2.991, 19.674], [-3.797, 3.024, 19.739], [-6.015, 1.602, 21.056], [-1.593, 1.577, 20.96], [-6.047, 4.485, 21.006], [-1.545, 4.493, 20.908], [-8.377, 1.58, 22.154], [-3.791, 1.57, 22.488], [-8.37, 4.524, 22.129], [-3.777, 4.412, 22.246], [-1.494, 0.138, 23.465], [-6.148, 0.133, 23.502], [-1.442, 2.998, 23.431], [-6.139, 3.035, 23.605]]}}], "notes_on_the_results": {"notes": ["in cell 1 one or more of the contact's atoms have at least four O neighbours, as in their oxide, which the mixed layer's thickness can miss; the barrier is that of this reacted interface", "at electron barriers under 0.31 eV the Fermi level is inside r²SCAN's own conduction band, whose electrons may hold the barrier up", "in its cell the two crystals have mixed, so the interface isn't abrupt: the barrier there is that of the mixed layer found, and not of the contact's own crystal and face, and the interface energy includes the heat of that reaction, as far as this thin cell and short search let it go", "the search could add or remove atoms at the chemical potentials given, as if from a reservoir, and the interface energy includes what that gained; had the two crystals been their only source, with pure elements left over, the same cells would give −0.82 J/m², or less if those elements reacted in turn", "the valence edge is the highest level on the k-mesh, without spin–orbit coupling, so the gap and the hole barrier may be a little over this method's converged values"]}, "run_times": ["structure search with the learned potential PET-MAD (181 atoms): 1,058 s on 16 vCPUs (AMD EPYC).", "r²SCAN relaxation (181 atoms): 1,042 s on 16 vCPUs (Intel Xeon).", "r²SCAN single point (181 atoms): 2,451 s on 16 vCPUs (Intel Xeon)."]}